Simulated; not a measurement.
{"formula": "Y4ZnTe3", "space_group": "Cmmm", "property": "electric field gradients and quadrupole couplings", "method": {"name": "r²SCAN+rVV10", "program": "dft", "known_error": "In our tests on 74 crystals, 83 quadrupole couplings of various elements lay typically 10% from the measured ones, and within 25% four times in five, though small ones can be far off."}, "notes": ["The gradients are for atoms at rest. Vzz is the tensor's principal value of largest size. A coupling is the size of eQVzz/h, for the isotope's tabulated quadrupole moment Q (Stone, IAEA, INDC(NDS)-0833, 2021). A site's number counts its element's sites in the structure's order.", "Spin–orbit coupling is left out, which can move the gradients at and beside Te. In our tests it moved some heavy elements' by next to nothing, and Bi's in Bi₂Se₃ by over half."], "caution": "Some of these results are doubtful; see the notes after them.", "structure": {"cell": {"a": 8.854, "b": 12.197, "c": 4.176}, "sites": [["Y", "4g", 0.2705, 0, 0], ["Y", "4j", 0, 0.2645, 0.5], ["Zn", "2c", 0.5, 0, 0.5], ["Te", "2d", 0, 0, 0.5], ["Te", "4e", 0.25, 0.25, 0]], "relaxed_in": "r²SCAN+rVV10", "starting_structure": "a calculated one from the Alexandria database"}, "values": {"sites": {"Y1": {"Vzz_1e21_V_per_m2": 1.77, "asymmetry": 0.43}, "Y2": {"Vzz_1e21_V_per_m2": -2.74, "asymmetry": 0.4}, "Zn": {"Vzz_1e21_V_per_m2": 4.7, "asymmetry": 0.04, "Vzz_axis": "along c", "isotope": "67Zn", "quadrupole_coupling_size_MHz": 13.9, "highest_NQR_line_MHz": 4.16}, "Te1": {"Vzz_1e21_V_per_m2": 5.52, "asymmetry": 0.4}, "Te2": {"Vzz_1e21_V_per_m2": 3.34, "asymmetry": 0.63}}}, "ground_state": {"method": "r²SCAN+rVV10", "program": "dft", "energy_above_hull_meV_per_atom": 27, "magnetic_order": "none"}, "notes_on_the_results": {"notes": ["At Y1, Y2, Te1 and Te2, a coarser mesh of k-points may change the gradient by up to a quarter, or by 0.04 × 10²¹ V/m² where it is small."]}, "run_times": {"this_property": ["r²SCAN+rVV10 single point with electric field gradients, 2 runs (8 atoms): 18 s (864 k-points) and 30 s (1,920 k-points) on 16 vCPUs (AMD EPYC)."]}}